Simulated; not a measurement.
{"formula": "La2YScO", "space_group": "P4/mmm", "property": "Bader charges", "method": {"name": "r²SCAN+rVV10, with Bader's analysis of the density", "program": "our DFT code", "known_error": "In our tests on over 100 crystals, our DFT code's and VASP's mean charges of an element differed by 0.01 e in the median, and by about 0.3 e at most, in perchlorates, where our DFT code's match a calculation with all the electrons."}, "notes": ["A Bader charge is not an oxidation state: in a salt it's usually smaller, and in an alloy it also counts how the atoms share the space.", "Our own script averages the atoms' charges, and gives any maximum of the density on a bond between two like atoms of a non-metal or metalloid to those atoms.", "Electrons between the atoms, as in an electride, count as an atom's unless the density has a maximum there."], "values": {"mean_charges_e": {"La": 0.47, "Y": 0.1, "Sc": 0.43, "O": -1.48}, "mean_basin_volumes_Å3": {"La": 30.0, "Y": 28.9, "Sc": 22.4, "O": 13.3}}, "structure": {"cell": {"a": 5.423, "c": 4.238}, "sites": [["La", "2e", 0, 0.5, 0.5], ["Y", "1a", 0, 0, 0], ["Sc", "1c", 0.5, 0.5, 0], ["O", "1d", 0.5, 0.5, 0.5]], "relaxed_in": "r²SCAN+rVV10", "starting_structure": "a calculated one from the Alexandria database"}, "ground_state": {"method": "r²SCAN+rVV10", "program": "our DFT code", "energy_above_hull_meV_per_atom": 36, "magnetic_order": "none"}, "run_times": {"this_property": ["Our DFT code, r²SCAN+rVV10 single point with Bader charges (5 atoms, 686 k-points): 16 s on 4 vCPUs (AMD EPYC)."]}}